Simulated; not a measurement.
{"formula": "CaSc2Mg", "space_group": "P4mm", "property": "a calculation that gave no result", "of": {"calculation": "magnetocrystalline anisotropy", "settings": {"functional": "r2SCAN", "self-consistent": false}}, "method": {"name": "magnetocrystalline anisotropy, for the crystal as relaxed in r²SCAN", "program": "dft"}, "notes": ["The remaining notes are on the crystal's structure and ground state.", "r²SCAN can give a metal moments that are too large, or that the real one lacks, and can choose the wrong order."], "caution": "The crystal's structure or ground state is in some doubt; see the notes after the results.", "structure": {"cell": {"a": 3.494, "c": 9.142}, "sites": [["Ca", "1a", 0, 0, 0], ["Sc", "1a", 0, 0, 0.481], ["Sc", "1b", 0.5, 0.5, 0.704], ["Mg", "1b", 0.5, 0.5, 0.2642]], "relaxed_in": "r²SCAN", "starting_structure": "a calculated one from the Alexandria database"}, "ground_state": {"method": "r²SCAN", "program": "dft", "energy_above_hull_meV_per_atom": 102, "magnetic_order": "ferromagnetic", "kind_of_order_is_decided_in_this_method": false}, "notes_on_the_results": {"notes": ["The anisotropy is not settled, since the spins' response to spin–orbit coupling could not be solved.", "The remaining notes are on the crystal's structure and ground state.", "The magnetic order is undecided, since the lowest states are too close to rank with confidence."]}, "run_times": {"this_calculation": ["r²SCAN single point with force-theorem magnetic anisotropy, stopped by an error (4 atoms, 432 k-points, spin-polarised): 29 s on 16 vCPUs (Intel Xeon)."]}}